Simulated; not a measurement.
{"material": "amorphous SiO₂/largely crystalline HfO₂ with an oxide layer of 50% La and 50% Sc", "family": "dipole layers between amorphous silica and largely crystalline hafnia", "design": {"dopant": "La", "codopant": "Sc", "share": 50}, "added_cations_1e14_per_cm2": {"La": 3.63, "Sc": 3.63}, "method": "Learned potentials made this structure. NEP89 quenched the two films, and PET-MAD relaxed them, and then, with every mass set to 25 u, melted the middle of the stack at 5000 K, held it at 3200 K for 4.5 ps, cooled it to 1400 K in 9 ps and then to 100 K, and relaxed it. r²SCAN at 500 eV (PAW, Γ point, dipole correction) then relaxed it for up to 12 steps, towards 0.12 eV/Å. Atoms tagged 0 stayed where the potentials put them, and those tagged 2 moved as one body. The undoped stacks' and crystalline oxides' values were calculated beforehand in the DFT code, with the same PAW files. A threshold shift is the vacuum step of a blank, which is the same stack with a layer of HfO₂, less this stack's.", "check_against_measurements": "This method missed its check: for six elements, differences between mean shifts were 0.32 V off, where 0.25 was allowed and predicting no change gives 0.44. That supports a large change's direction, and not its size. The other quantities are unchecked. Measured with Sc alone, in other stacks: −0.05 V for a whole film of its oxide, with fixed charge taken out (Adachi et al., ECS Transactions 11(4), 157, 2007).", "limits": "There is no silicon channel, gate metal or fixed charge, and the layer was put at the interface by hand. The potentials have no explicit long-range electrostatics. PET-MAD's energies favour large dipoles more than r²SCAN's do, so it probably exaggerates differences between layers. The slab's free faces can set its gap. The melt's height is fixed by an assumed volume for each oxide, which the added thickness mostly repeats.", "note": "This is one small glass. Its step scatters from glass to glass by 0.6 to 1.2 V, depending on the layer, so only the mean of many is a prediction. A state's shares are as the DFT code divides it among the atoms, and another division would give other shares.", "zero_of_the_shifts": "The blank only adds HfO₂ to HfO₂, which should shift nothing, yet its vacuum step lies 0.26 ± 0.05 V from that of the stack with no layer, for an unknown cause. So the zero of these shifts is unsure by about that much, and those from the blank were mostly more negative than the measured ones.", "threshold_shift_of_all_cells_V": {"mean": -0.437, "standard_error": 0.065, "cells": 128, "mean_from_the_stack_with_no_layer": -0.172}, "r2SCAN": {"vacuum_step_hafnia_less_silica_eV": -0.707, "slab_gap_eV": 4.306, "highest_filled_state_shares": {"O": 0.93, "Si": 0.0, "Hf": 0.03, "Sc": 0.01, "La": 0.02}, "lowest_empty_state_shares": {"O": 0.42, "Si": 0.06, "Hf": 0.08, "Sc": 0.41, "La": 0.03}, "threshold_shift_V": -0.983, "largest_force_left_eV_per_angstrom": 0.075, "dopants": {"La": {"effective_coordination_number": 4.77, "oxygen_bond_angstrom": 2.384, "share_of_its_oxygens_on_Si": 0.22, "share_of_its_oxygens_on_Hf": 0.78}, "Sc": {"effective_coordination_number": 4.53, "oxygen_bond_angstrom": 2.032, "share_of_its_oxygens_on_Si": 0.29, "share_of_its_oxygens_on_Hf": 0.71}}, "Si_O_Si_bridges": 44, "oxygens_on_one_Si": 8, "O_O_bonds": 0}, "structure_from_the_learned_potentials": {"cell_angstrom": [10.5, 10.5, 29.0], "elements": "O O O O O O O O O Si O O Si Si O Si Si Si O O O O O O O Si O O O O O Si O O O O O O O O O O Si Si Si O Si O O O Si O O O Si Si O O Si Si Si O Si O Si Si O O Si O Si Si O Hf O O O O O O O Hf Hf O O O Hf Hf O Hf O O O Hf Hf O Hf O O O Hf O O O O O O Hf O O O O Hf O O Hf O Hf Hf O O O O Hf O Hf O O O O O Hf O Hf Hf O Hf Hf O Hf O Hf O O O O Sc La O O Sc La Sc O La O Sc O La O O O O O", "tags": "10010001001010111010110111011000110111100011001000000010111011111011000022212112122111212112221111111212121121222111112212211211122222122122212211111111111111111111", "positions_angstrom": [[3.099, 2.912, 12.27], [7.977, 2.748, 6.806], [0.426, 9.484, 7.388], [2.35, 0.328, 12.251], [2.584, 2.646, 5.679], [4.185, 0.449, 6.14], [9.515, 9.741, 5.202], [1.695, 5.966, 9.853], [2.039, 4.202, 7.705], [7.746, 1.691, 8.002], [8.895, 3.783, 11.983], [6.371, 1.012, 7.545], [2.502, 0.798, 9.342], [0.568, 9.525, 5.762], [3.842, 6.559, 12.32], [5.321, 5.074, 9.595], [1.242, 6.656, 11.257], [9.56, 9.828, 8.176], [6.506, 10.385, 10.282], [1.297, 8.131, 5.265], [8.404, 6.066, 10.102], [4.07, 0.532, 9.662], [8.597, 4.931, 5.565], [8.101, 8.735, 11.782], [7.469, 2.16, 9.549], [1.895, 1.869, 11.861], [0.085, 3.268, 6.177], [5.988, 7.848, 12.77], [5.791, 6.234, 10.674], [8.351, 9.051, 7.421], [9.152, 0.88, 8.006], [5.559, 10.349, 6.798], [1.416, 2.323, 15.951], [1.267, 5.555, 12.411], [2.138, 6.81, 7.44], [0.076, 9.685, 12.02], [9.55, 9.306, 9.677], [8.069, 5.036, 14.857], [1.897, 2.003, 10.246], [9.245, 4.48, 8.149], [2.243, 1.184, 7.831], [7.773, 6.522, 7.516], [7.335, 8.641, 13.231], [1.623, 9.608, 11.445], [9.147, 3.828, 6.64], [1.614, 5.299, 5.382], [4.772, 3.099, 11.967], [8.038, 7.598, 5.179], [1.598, 0.23, 5.429], [6.657, 4.666, 8.776], [1.607, 3.85, 6.187], [4.051, 5.562, 8.698], [10.165, 6.702, 6.545], [6.602, 9.758, 5.658], [7.065, 1.306, 10.869], [1.216, 6.734, 6.105], [0.432, 2.114, 12.491], [2.045, 8.072, 11.555], [5.136, 9.794, 9.607], [2.69, 1.112, 6.262], [4.991, 7.348, 11.575], [10.196, 7.241, 11.304], [9.558, 8.73, 11.15], [1.713, 9.975, 9.864], [9.288, 2.401, 12.614], [8.066, 5.465, 8.696], [4.785, 3.851, 10.534], [8.396, 1.225, 11.826], [8.619, 6.443, 6.143], [5.19, 9.317, 8.03], [2.451, 5.576, 8.453], [8.099, 9.102, 5.809], [5.589, 3.922, 22.004], [4.119, 7.422, 23.391], [2.824, 2.175, 23.766], [9.547, 8.622, 16.336], [5.266, 9.172, 23.817], [4.728, 4.198, 19.022], [4.526, 6.945, 18.523], [8.119, 3.923, 21.814], [9.836, 0.749, 16.944], [6.706, 5.672, 22.294], [1.455, 2.175, 22.291], [1.601, 2.183, 20.098], [7.002, 5.557, 20.037], [1.655, 9.19, 20.252], [1.456, 9.174, 22.289], [8.142, 3.398, 15.808], [0.017, 2.172, 23.818], [2.826, 0.363, 19.769], [2.861, 4.588, 15.04], [2.825, 9.177, 23.764], [2.823, 5.678, 23.765], [4.119, 0.422, 23.394], [8.366, 3.908, 19.71], [4.198, 2.333, 17.008], [2.887, 3.828, 19.696], [4.006, 1.6, 14.475], [7.244, 3.726, 17.917], [5.47, 4.947, 16.322], [2.81, 7.554, 19.54], [2.869, 7.424, 21.806], [4.019, 9.358, 19.298], [5.264, 5.671, 23.816], [1.814, 0.506, 18.005], [8.074, 5.675, 23.77], [4.159, 1.861, 19.726], [5.636, 2.332, 18.483], [0.339, 3.924, 22.004], [7.06, 9.216, 20.095], [0.34, 7.424, 22.003], [0.018, 9.174, 23.817], [9.37, 7.423, 23.396], [9.599, 9.614, 19.064], [6.918, 2.211, 20.199], [1.175, 4.372, 16.209], [7.424, 6.951, 17.539], [4.626, 3.459, 15.378], [4.118, 3.921, 23.394], [8.119, 0.424, 21.812], [7.134, 10.019, 13.99], [8.076, 2.176, 23.771], [8.121, 7.422, 21.812], [0.4, 2.094, 17.986], [1.703, 3.904, 18.065], [6.707, 2.174, 22.296], [1.479, 7.729, 18.097], [6.782, 0.657, 18.117], [2.166, 5.682, 20.15], [2.869, 0.424, 21.808], [5.591, 0.424, 22.004], [9.372, 0.422, 23.395], [0.34, 0.424, 22.0], [1.454, 5.675, 22.29], [0.483, 9.342, 17.512], [5.266, 2.173, 23.821], [6.707, 9.173, 22.294], [8.14, 0.406, 19.636], [5.593, 7.423, 22.003], [9.369, 3.923, 23.398], [8.075, 9.176, 23.769], [5.953, 5.594, 18.148], [2.867, 3.924, 21.81], [0.016, 5.674, 23.819], [0.079, 5.92, 15.799], [1.388, 9.91, 15.663], [8.835, 6.79, 15.837], [5.763, 8.987, 17.904], [9.406, 2.131, 19.374], [5.829, 1.879, 11.822], [3.0, 5.03, 13.122], [8.131, 5.783, 12.282], [2.827, 0.83, 16.024], [4.643, 8.578, 10.563], [9.883, 10.473, 14.815], [5.034, 4.053, 13.244], [5.637, 0.591, 14.864], [9.692, 5.258, 19.487], [8.884, 7.334, 19.579], [9.015, 2.263, 14.223], [9.835, 3.515, 16.874], [4.648, 10.08, 16.178], [8.295, 7.638, 14.04], [6.442, 2.351, 15.45]]}, "structure_after_r2SCAN": {"cell_angstrom": [10.5, 10.5, 29.0], "elements": "O O O O O O O O O Si O O Si Si O Si Si Si O O O O O O O Si O O O O O Si O O O O O O O O O O Si Si Si O Si O O O Si O O O Si Si O O Si Si Si O Si O Si Si O O Si O Si Si O Hf O O O O O O O Hf Hf O O O Hf Hf O Hf O O O Hf Hf O Hf O O O Hf O O O O O O Hf O O O O Hf O O Hf O Hf Hf O O O O Hf O Hf O O O O O Hf O Hf Hf O Hf Hf O Hf O Hf O O O O Sc La O O Sc La Sc O La O Sc O La O O O O O", "tags": "10010001001010111010110111011000110111100011001000000010111011111011000022212112122111212112221111111212121121222111112212211211122222122122212211111111111111111111", "positions_angstrom": [[3.257, 2.798, 12.288], [7.977, 2.748, 6.806], [0.426, 9.484, 7.388], [2.511, 0.205, 12.204], [2.584, 2.646, 5.679], [4.185, 0.449, 6.14], [9.515, 9.741, 5.202], [1.689, 5.868, 9.839], [2.039, 4.202, 7.705], [7.746, 1.691, 8.002], [9.106, 3.685, 11.96], [6.371, 1.012, 7.545], [2.585, 0.775, 9.324], [0.568, 9.525, 5.762], [4.003, 6.665, 12.508], [5.318, 5.073, 9.591], [1.31, 6.552, 11.261], [9.56, 9.828, 8.176], [6.628, 10.361, 10.195], [1.297, 8.131, 5.265], [8.379, 6.044, 10.12], [4.169, 0.574, 9.632], [8.597, 4.931, 5.565], [8.24, 8.744, 11.727], [7.512, 2.193, 9.534], [2.055, 1.763, 11.869], [0.085, 3.268, 6.177], [6.159, 7.888, 12.755], [5.754, 6.238, 10.675], [8.351, 9.051, 7.421], [9.152, 0.88, 8.006], [5.559, 10.349, 6.798], [1.685, 2.001, 15.714], [1.494, 5.461, 12.403], [2.138, 6.81, 7.44], [0.228, 9.582, 11.948], [9.648, 9.228, 9.64], [8.33, 4.829, 14.735], [1.983, 1.944, 10.264], [9.245, 4.48, 8.149], [2.243, 1.184, 7.831], [7.773, 6.522, 7.516], [7.598, 8.509, 13.195], [1.772, 9.5, 11.376], [9.147, 3.828, 6.64], [1.614, 5.299, 5.382], [4.89, 3.018, 11.926], [8.038, 7.598, 5.179], [1.598, 0.23, 5.429], [6.657, 4.666, 8.776], [1.607, 3.85, 6.187], [4.051, 5.562, 8.698], [10.165, 6.702, 6.545], [6.602, 9.758, 5.658], [7.197, 1.261, 10.821], [1.216, 6.734, 6.105], [0.594, 1.958, 12.517], [2.158, 7.956, 11.464], [5.207, 9.809, 9.603], [2.69, 1.112, 6.262], [5.086, 7.402, 11.624], [10.28, 7.126, 11.301], [9.685, 8.62, 11.104], [1.867, 9.9, 9.805], [9.456, 2.281, 12.566], [8.066, 5.465, 8.696], [4.835, 3.814, 10.513], [8.545, 1.151, 11.734], [8.619, 6.443, 6.143], [5.19, 9.317, 8.03], [2.451, 5.576, 8.453], [8.099, 9.102, 5.809], [6.034, 3.557, 21.812], [4.564, 7.057, 23.199], [3.268, 1.81, 23.574], [9.965, 8.359, 16.073], [5.711, 8.807, 23.625], [5.152, 3.866, 18.883], [4.928, 6.614, 18.35], [8.563, 3.558, 21.622], [10.232, 0.402, 16.871], [7.15, 5.307, 22.103], [1.9, 1.81, 22.1], [2.018, 1.824, 19.908], [7.442, 5.217, 19.874], [2.075, 8.836, 20.058], [1.901, 8.809, 22.097], [8.401, 3.225, 15.748], [0.462, 1.807, 23.626], [3.238, 0.004, 19.579], [3.154, 4.375, 15.013], [3.269, 8.812, 23.572], [3.267, 5.313, 23.573], [4.564, 0.057, 23.202], [8.787, 3.562, 19.545], [4.465, 2.12, 16.897], [3.301, 3.471, 19.504], [4.376, 1.414, 14.331], [7.621, 3.425, 17.789], [5.889, 4.673, 16.188], [3.21, 7.204, 19.341], [3.314, 7.059, 21.615], [4.422, 9.008, 19.083], [5.709, 5.306, 23.625], [2.218, 0.19, 17.817], [8.518, 5.31, 23.579], [4.578, 1.493, 19.528], [6.036, 1.993, 18.292], [0.784, 3.56, 21.813], [7.474, 8.867, 19.884], [0.785, 7.059, 21.812], [0.462, 8.809, 23.625], [9.815, 7.058, 23.205], [10.013, 9.241, 18.877], [7.317, 1.853, 19.996], [1.429, 4.04, 16.084], [7.827, 6.658, 17.377], [4.894, 3.246, 15.302], [4.563, 3.556, 23.203], [8.564, 0.059, 21.62], [7.57, 9.824, 14.08], [8.52, 1.811, 23.58], [8.565, 7.058, 21.621], [0.788, 1.761, 17.884], [2.066, 3.549, 17.894], [7.151, 1.809, 22.105], [1.882, 7.383, 17.894], [7.203, 0.324, 17.908], [2.594, 5.323, 19.951], [3.314, 0.059, 21.616], [6.036, 0.059, 21.813], [9.816, 0.057, 23.203], [0.785, 0.059, 21.809], [1.899, 5.31, 22.099], [0.898, 9.009, 17.29], [5.71, 1.808, 23.629], [7.152, 8.808, 22.102], [8.555, 0.048, 19.434], [6.038, 7.058, 21.812], [9.814, 3.558, 23.206], [8.52, 8.811, 23.578], [6.356, 5.282, 18.031], [3.311, 3.559, 21.618], [0.461, 5.309, 23.627], [0.365, 5.597, 15.654], [1.803, 9.626, 15.482], [9.171, 6.562, 15.655], [6.169, 8.663, 17.705], [9.815, 1.772, 19.267], [5.98, 1.83, 11.776], [3.228, 5.038, 13.157], [7.975, 5.52, 12.287], [3.186, 0.563, 15.863], [4.722, 8.635, 10.616], [10.309, 10.38, 14.692], [5.254, 4.007, 13.153], [5.998, 0.405, 14.785], [10.118, 4.893, 19.29], [9.311, 6.987, 19.402], [9.175, 2.073, 14.159], [10.136, 3.155, 16.771], [4.992, 9.885, 16.066], [8.47, 7.341, 13.859], [6.73, 2.136, 15.451]]}, "run_times": ["melt and quench of 2 cells with the learned potential PET-MAD, 64 runs (164 atoms): 2,180 to 5,998 s each on 4 vCPUs (AMD EPYC, Intel Xeon).", "r²SCAN relaxation, 128 runs (164 atoms): 141 to 934 s each on 16 vCPUs (AMD EPYC, Intel Xeon).", "HSE06 single point, 4 runs (164 atoms): 595 to 769 s each on 16 vCPUs (AMD EPYC, Intel Xeon)."]}